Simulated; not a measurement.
{"formula": "C12H15NO2", "space_group": "P2_1", "property": "Bader charges", "method": {"name": "r²SCAN+rVV10, with Bader's analysis of the density", "program": "our DFT code", "known_error": "In our tests on over 100 crystals, our DFT code's and VASP's mean charges of an element differed by 0.01 e in the median, and by about 0.3 e at most, in perchlorates, where our DFT code's match a calculation with all the electrons."}, "notes": ["Sites are numbered by element in the order of the structure's list, and are given only where an element's atoms differ by 0.05 e or more.", "A Bader charge is not an oxidation state: in a salt it's usually smaller, and in an alloy it also counts how the atoms share the space.", "Our own script averages the atoms' charges, and gives any maximum of the density on a bond between two like atoms of a non-metal or metalloid to those atoms.", "The remaining notes are on the crystal's structure and ground state.", "In a crystal of molecules, the gap in r²SCAN+rVV10 was typically 35 to 45% narrower than by G₀W₀ in our tests."], "values": {"mean_charges_e": {"C": 0.26, "H": 0.04, "O": -1.23, "N": -1.28}, "charges_of_unlike_sites_e": {"C1": -0.03, "C2": 0.41, "C3": 0.0, "C4": 0.02, "C5": 0.35, "C6": 2.11, "C7": -0.04, "C8": -0.03, "C9": 0.02, "C10": -0.04, "C11": 0.02, "C12": 0.34, "H1": 0.0, "H2": 0.03, "H3": 0.06, "H4": 0.06, "H5": 0.03, "H6": 0.07, "H7": 0.02, "H8": 0.06, "H9": 0.11, "H10": 0.0, "H11": 0.01, "H12": 0.01, "H13": 0.05, "H14": 0.05, "H15": 0.06, "O1": -1.19, "O2": -1.27}, "mean_basin_volumes_Å3": {"C": 9.2, "H": 6.2, "O": 14.8, "N": 10.9}}, "structure": {"cell": {"a": 6.055, "b": 7.269, "c": 11.166, "beta": 97.67}, "sites": [["C", "2a", 0.0077, 0, 0.4981], ["C", "2a", 0.0673, 0.0985, 0.3007], ["C", "2a", 0.0748, 0.5282, 0.6227], ["C", "2a", 0.0618, 0.6195, 0.1692], ["C", "2a", 0.1005, 0.5111, 0.0571], ["C", "2a", 0.2016, 0.6631, 0.8715], ["C", "2a", 0.2279, 0.0418, 0.5418], ["C", "2a", 0.2864, 0.1446, 0.3428], ["C", "2a", 0.2831, 0.6672, 0.2447], ["C", "2a", 0.3662, 0.1156, 0.4641], ["C", "2a", 0.4364, 0.7679, 0.1685], ["C", "2a", 0.4663, 0.6578, 0.0557], ["H", "2a", 0.0305, 0.2455, 0.8581], ["H", "2a", 0.0422, 0.0367, 0.7786], ["H", "2a", 0.0548, 0.9828, 1.0006], ["H", "2a", 0.1006, 0.4409, 0.4422], ["H", "2a", 0.1791, 0.3793, 0.0851], ["H", "2a", 0.2456, 0.4941, 0.6565], ["H", "2a", 0.2551, 0.7502, 0.3228], ["H", "2a", 0.2908, 0.0136, 0.6354], ["H", "2a", 0.3944, 0.1969, 0.2807], ["H", "2a", 0.3635, 0.539, 0.2791], ["H", "2a", 0.3682, 0.904, 0.1428], ["H", "2a", 0.3995, 0.2892, 0.7793], ["H", "2a", 0.4466, 0.029, 0.9174], ["H", "2a", 0.4384, 0.233, 1.0044], ["H", "2a", 0.5378, 0.1502, 0.4968], ["O", "2a", 0.0081, 0.1065, 0.1762], ["O", "2a", 0.3217, 0.7533, 0.8143], ["N", "2a", 0.2505, 0.6107, 0.9876]], "relaxed_in": "r²SCAN+rVV10", "starting_structure": "a measured one from the Crystallography Open Database"}, "ground_state": {"method": "r²SCAN+rVV10", "program": "our DFT code", "energy_above_hull_meV_per_atom": 141, "magnetic_order": "none"}, "notes_on_the_results": {"notes": ["The remaining notes are on the crystal's structure and ground state.", "Its volume ends 9% smaller than in the measured structure from which it began. The calculation leaves out thermal and zero-point expansion."]}, "run_times": {"this_property": ["Our DFT code, r²SCAN+rVV10 single point with Bader charges (60 atoms, 90 k-points): 18 s on 16 vCPUs (AMD EPYC)."]}}